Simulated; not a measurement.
{"subject": "AlN with Sn on 1.39% of the Al sites (6.7×10²⁰ cm⁻³)", "series": ["Dopants on 1.39% of the Al sites of AlN (6.7×10²⁰ cm⁻³)", "Sn on Al in AlN"], "host": {"name": "AlN", "space_group": "P6_3mc", "conventional_vectors_ang": {"a": [3.107, 0.0, 0.0], "b": [-1.554, 2.691, 0.0], "c": [0.0, 0.0, 4.979]}, "about": "Its lattice was relaxed beforehand in our DFT code, with r²SCAN.", "conduction_edge_at": "Γ", "valence_edge_at": "Γ"}, "cell": {"about": "One neutral dopant in a periodic cell with the undoped lattice, so the dopants form an ordered array, all of them substitutional, with no pairs, clusters or compensating defects. It doesn't show whether so much can be dissolved, or how much of it would be active in a real sample. In particular, one neutral dopant can't form a negative DX centre by taking another's electron.", "formula": "Al71N72Sn", "nearest_dopants_apart_ang": 10.8, "vectors_ang": [[9.321, -5.382, 0.0], [0.0, -10.763, 0.0], [0.0, 0.0, -14.937]]}, "structure": {"method": "r²SCAN in VASP 6.6.1 (our patched build), on a k-mesh of 3×3×3, through Γ, with our own optimiser. PBEsol first relaxed 6 starts with no symmetry in a cell of 72 atoms: the dopant on its site, with its neighbours moved out or in, with a bond broken in either of two ways, and shaken. r²SCAN then relaxed the lowest few there, each with the symmetry that it nearly had, and the best once more with no symmetry and a bond stretched. The lowest, and up to three others that might be lower at this concentration, were then relaxed in this cell. A form with less symmetry is taken only if it's lower by about 0.03 eV. In r²SCAN, a dopant whose valence differs from the replaced atom's began with a moment, and unless one is given lost it, or was lower without it. A hybrid's own relaxation, which wasn't run, might trap a carrier that this leaves free.", "site": "Al site, beside 4 N", "point_group": "3m", "keeps_the_site's_symmetry": true, "dopant's_move_ang": 0.05, "bonds_ang": ["N 2.127", "N 2.127", "N 2.127", "N 2.232"], "moment_bohr_magnetons": 1.0, "the_replaced_atom's_bonds_ang": ["N 1.888", "N 1.888", "N 1.888", "N 1.900"], "atoms_near_the_dopant_ang": ["Sn 0.000 0.000 0.000", "N 1.726 -0.996 -0.743", "N -1.726 -0.996 -0.743", "N 0.000 1.993 -0.743", "N 0.000 0.000 2.232", "N 0.000 0.000 -3.119", "Al 1.589 -0.917 2.532", "Al -1.589 -0.917 2.532", "Al 0.000 1.835 2.532", "Al 1.582 -2.726 -0.050", "Al 1.570 2.733 -0.050", "Al 3.152 -0.007 -0.050", "Al -3.152 -0.007 -0.050", "Al -1.582 -2.726 -0.050", "Al -1.570 2.733 -0.050", "Al 1.587 -0.916 -2.608", "Al -1.587 -0.916 -2.608", "Al 0.000 1.833 -2.608", "N 1.559 -2.685 1.856", "N 1.546 2.693 1.856", "N 3.105 -0.008 1.856", "N -3.105 -0.008 1.856", "N -1.559 -2.685 1.856", "N -1.546 2.693 1.856", "N 3.099 1.789 -0.641", "N -3.099 1.789 -0.641", "N 0.000 -3.578 -0.641"]}, "lattice_strain": {"method": "r²SCAN in VASP 6.6.1 (our patched build): the doped cell's stress, less the undoped cell's and corrected for the plane waves' cutoff and the forces left on its atoms, over the host's stiffness. This is the strain that would free the cell, to first order, averaged over the dopant's orientations. It includes the free carriers' own effect. The bands below are at the undoped lattice, and the gap's further change is the undoped host's under this strain, in r²SCAN.", "known_error": "Against measured lattices, for 17 dopants in Si, Ge, diamond, GaAs, GaSb and two oxides, the median error in the strain over the dopants' density was 0.25 Å³, or 9%, with every sign right, which passed our check. In those oxides, Nb's in SrTiO₃ was 1% too large, and Sn's in In₂O₃ 37% too small. It has no layered host.", "mean_linear_strain_percent": 0.263, "by_axis_percent": {"across c": 0.203, "along c": 0.384}, "linear_strain_over_the_dopants'_density_ang3": 3.95, "gap's_further_change_eV": -0.063}, "bands": {"method": "Each method is a self-consistent run in VASP 6.6.1 (our patched build) on the structure above, with a Gaussian smearing of 0.08 eV and no spin–orbit coupling. Our own script unfolds its orbitals by projecting them on the host's Bloch states. A doped cell's band edge is where most of the weight of the host's edge state has gone, so the dopant's own states may lie in the gap beyond it. Where the dopant splits degenerate states, an edge or valley is the mean of those that fold onto one k-point of the cell. Changes are from the same cell with no dopant, and an edge's own shift is against the mean potential at the cores of the host's atoms beyond the dopant's neighbours. A share on an atom is that of the weight within all the atoms' spheres. Carriers count as free where over half of their orbital (or 35%, if that gives a whole number of them) lies on the host's few states nearest the edge, or nearly all on its nearest dozen, and the edge itself holds some. Two filled orbitals that share one such state evenly count as one. The plane waves reach 430 eV, with the PAW files Al_GW, N_GW and Sn_d. Levels are from the doped cell's valence edge, and their ranges are over the k-points that were run. The dopant's own are the states with over a quarter of their weight on it, within the energies that were looked at. For these levels, an edge that isn't well defined is taken as the undoped cell's, aligned by the potential at the cores, or, in a cell with no free carriers or partly filled band, as its lowest empty level, if that is higher.", "known_error": "Which of a dopant's carriers are bound, and its own levels, weren't checked against measurements, and one dopant in a cell can't be a mixture of charge states. Mo on 6.25% of In₂O₃'s In sites has no free electrons here in HSE06, though measured Mo-doped films have 2 to 5×10²⁰ cm⁻³. In our tests on F in ZnO and Al in Si, a cutoff of 620 eV with finer grids moved the meta-GGAs' change of gap, Fermi level and mass by at most 1%. For Al in 54 atoms of Si, a finer k-mesh moved HSE06's by 3%, 1% and under 1%. The array's shape matters. For 147 dopants in two shapes of cell, scaled to one concentration, r²SCAN's change of gap differed by a median of 0.012 eV (28% of it), and for one in ten by over 0.04 eV, or more than its own size.", "r²SCAN, a meta-GGA": {"k_mesh": "3×3×3, through Γ", "spin": "It was started with a moment, and the array's moments are all parallel. An edge's level is the two spins' mean.", "outcome": "It gives no free carriers.", "moment_bohr_magnetons": {"cell": 1.0, "in_the_dopant's_sphere": 0.18, "in_its_neighbours'": 0.47}, "undoped_gap_eV": 4.882, "conduction_edge": {"note": "It isn't well defined, since the dopant spreads its weight over levels that lie well apart.", "split_in_the_minority_spin_between": [{"shift_eV": -0.586, "weight_percent": 39}, {"shift_eV": 0.208, "weight_percent": 57}]}, "valence_edge": {"shift_eV": -0.007, "weight_kept_percent": 95, "on_the_dopant_percent": 0.7, "minority_spin_over_majority_eV": 0.022}, "gap_between_the_cell's_filled_and_empty_bands_at_the_k_points_run_eV": 0.583, "conduction_band_at_the_level_that_one_electron_for_each_dopant_would_reach": {"slope_over_the_undoped_band's": 0.82, "at_each_pair_of_k_points": [0.82, 0.82, 0.82], "with_only_the_seven_nearest_put_down_to_the_array": 0.8, "with_the_array's_own_slowing": 0.72, "weight_kept_percent": 72, "on_the_dopant_percent": 7.5, "mostly_in_its_shell": "p", "on_the_replaced_atom_when_undoped_percent": 0.6}, "impurity_bands_in_the_gap": [{"spin": "majority", "mean_eV": 3.69, "range_eV": [3.59, 3.72], "filled_percent": 100, "on_the_dopant_percent": 31, "on_its_neighbours_percent": 53, "can_hold_electrons": 1}, {"spin": "minority", "mean_eV": 4.48, "range_eV": [4.3, 4.54], "filled_percent": 0, "on_the_dopant_percent": 30, "on_its_neighbours_percent": 50, "can_hold_electrons": 1}], "dopant's_own_levels": [{"shell": "s", "lies": "in the gap", "spin": "majority", "mean_eV": 3.69, "range_eV": [3.59, 3.72], "filled_percent": 100, "on_the_dopant_percent": 31}, {"shell": "s", "lies": "in the gap", "spin": "minority", "mean_eV": 4.49, "range_eV": [4.37, 4.54], "filled_percent": 0, "on_the_dopant_percent": 30}, {"shell": "p", "lies": "in the conduction band", "spin": "majority", "mean_eV": 5.41, "range_eV": [5.23, 5.48], "filled_percent": 0, "on_the_dopant_percent": 33}], "energies_looked_at_eV": [-1.2, 7.6]}, "TASK, a meta-GGA made for band gaps": {"k_mesh": "3×3×3, through Γ", "spin": "It was started with a moment, and the array's moments are all parallel. An edge's level is the two spins' mean.", "outcome": "It gives no free carriers.", "moment_bohr_magnetons": {"cell": 1.0, "in_the_dopant's_sphere": 0.21, "in_its_neighbours'": 0.48}, "undoped_gap_eV": 5.874, "conduction_edge": {"note": "It isn't well defined, since the dopant spreads its weight over levels that lie well apart.", "split_in_the_minority_spin_between": [{"shift_eV": -1.024, "weight_percent": 24}, {"shift_eV": 0.155, "weight_percent": 71}]}, "valence_edge": {"shift_eV": -0.003, "weight_kept_percent": 94, "on_the_dopant_percent": 0.8, "minority_spin_over_majority_eV": 0.028}, "gap_between_the_cell's_filled_and_empty_bands_at_the_k_points_run_eV": 0.837, "impurity_bands_in_the_gap": [{"spin": "majority", "mean_eV": 3.99, "range_eV": [3.93, 4.02], "filled_percent": 100, "on_the_dopant_percent": 31, "on_its_neighbours_percent": 55, "can_hold_electrons": 1}, {"spin": "minority", "mean_eV": 4.97, "range_eV": [4.85, 5.01], "filled_percent": 0, "on_the_dopant_percent": 31, "on_its_neighbours_percent": 52, "can_hold_electrons": 1}], "dopant's_own_levels": [{"shell": "s", "lies": "in the gap", "spin": "majority", "mean_eV": 3.99, "range_eV": [3.93, 4.02], "filled_percent": 100, "on_the_dopant_percent": 31}, {"shell": "s", "lies": "in the gap", "spin": "minority", "mean_eV": 4.97, "range_eV": [4.85, 5.01], "filled_percent": 0, "on_the_dopant_percent": 31}, {"shell": "p", "lies": "in the conduction band", "spin": "majority", "mean_eV": 6.1, "range_eV": [5.97, 6.16], "filled_percent": 0, "on_the_dopant_percent": 37}, {"shell": "p", "lies": "in the conduction band", "spin": "minority", "mean_eV": 6.58, "range_eV": [6.42, 6.65], "filled_percent": 0, "on_the_dopant_percent": 30}], "energies_looked_at_eV": [-1.2, 8.6]}, "LAK, a meta-GGA made for gaps and bonding": {"k_mesh": "3×3×3, through Γ", "spin": "It was started with a moment, and the array's moments are all parallel. An edge's level is the two spins' mean.", "outcome": "It gives no free carriers.", "moment_bohr_magnetons": {"cell": 1.0, "in_the_dopant's_sphere": 0.18, "in_its_neighbours'": 0.47}, "undoped_gap_eV": 5.366, "conduction_edge": {"note": "It isn't well defined, since the dopant spreads its weight over levels that lie well apart.", "split_in_the_minority_spin_between": [{"shift_eV": -0.576, "weight_percent": 41}, {"shift_eV": 0.214, "weight_percent": 55}]}, "valence_edge": {"shift_eV": -0.002, "weight_kept_percent": 93, "on_the_dopant_percent": 0.9, "minority_spin_over_majority_eV": 0.022}, "gap_between_the_cell's_filled_and_empty_bands_at_the_k_points_run_eV": 0.939, "conduction_band_at_the_level_that_one_electron_for_each_dopant_would_reach": {"slope_over_the_undoped_band's": 0.83, "at_each_pair_of_k_points": [0.83, 0.83, 0.83], "with_only_the_seven_nearest_put_down_to_the_array": 0.81, "with_the_array's_own_slowing": 0.75, "weight_kept_percent": 74, "on_the_dopant_percent": 7.1, "mostly_in_its_shell": "p", "on_the_replaced_atom_when_undoped_percent": 0.7}, "impurity_bands_in_the_gap": [{"spin": "majority", "mean_eV": 3.83, "range_eV": [3.75, 3.85], "filled_percent": 100, "on_the_dopant_percent": 32, "on_its_neighbours_percent": 53, "can_hold_electrons": 1}, {"spin": "minority", "mean_eV": 4.97, "range_eV": [4.79, 5.03], "filled_percent": 0, "on_the_dopant_percent": 32, "on_its_neighbours_percent": 48, "can_hold_electrons": 1}], "dopant's_own_levels": [{"shell": "s", "lies": "in the gap", "spin": "majority", "mean_eV": 3.83, "range_eV": [3.75, 3.85], "filled_percent": 100, "on_the_dopant_percent": 32}, {"shell": "s", "lies": "in the gap", "spin": "minority", "mean_eV": 4.97, "range_eV": [4.79, 5.03], "filled_percent": 0, "on_the_dopant_percent": 32}, {"shell": "p", "lies": "in the conduction band", "spin": "majority", "mean_eV": 5.72, "range_eV": [5.58, 5.78], "filled_percent": 0, "on_the_dopant_percent": 36}], "energies_looked_at_eV": [-1.2, 8.0]}, "no_result": {"HSE06": "It wasn't run in this cell."}, "agreement": "The methods agree on the number of free carriers."}, "run_times": ["PBEsol relaxation of a doped cell in VASP, 6 runs (72 atoms): 149 to 256 s each on 8 vCPUs (AMD EPYC).", "r²SCAN relaxation of a doped cell in VASP, 3 runs (72 to 144 atoms): 862 to 2,618 s each on 32 vCPUs (AMD EPYC, Intel Xeon).", "r²SCAN bands of the doped cell in VASP (144 atoms): 1,909 s on 32 vCPUs (Intel Xeon).", "r²SCAN bands of the undoped cell in VASP (144 atoms): 702 s on 32 vCPUs (AMD EPYC).", "TASK bands of the doped cell in VASP (144 atoms): 2,281 s on 32 vCPUs (Intel Xeon).", "TASK bands of the undoped cell in VASP (144 atoms): 846 s on 32 vCPUs (Intel Xeon).", "LAK bands of the doped cell in VASP (144 atoms): 1,668 s on 32 vCPUs (Intel Xeon).", "LAK bands of the undoped cell in VASP (144 atoms): 927 s on 32 vCPUs (AMD EPYC).", "r²SCAN stress of the doped cell in VASP (144 atoms): 1,666 s on 32 vCPUs (AMD EPYC).", "r²SCAN stress of the undoped cell in VASP (144 atoms): 2,342 s on 32 vCPUs (AMD EPYC)."]}